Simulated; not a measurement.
{"formula": "Fe3O4", "space_group": "Imma", "property": "vacancy", "of": {"defect": "O vacancy", "charge": 0}, "method": {"name": "r²SCAN+U (U = 2.5 eV on Fe) supercell, relaxed in a fixed cell", "program": "dft"}, "notes": ["Only the neutral defect was calculated, though in a crystal with a gap a charged one may cost less.", "An element's sites are numbered in the order in which the structure lists them.", "The remaining notes are on the crystal's structure and ground state.", "In our tests on oxides, the gap in r²SCAN with a U missed measured ones by 0.5 eV on average, and was about as often too wide as too narrow.", "r²SCAN+U can choose the wrong magnetic order, or give one to a crystal that really has none.", "With a U, an order of the d orbitals can distort a crystal far more than it really does."], "caution": "Some of these results are doubtful; see the notes after them.", "values": {"formation_energy_with_its_atom_put_in_its_element_eV": null, "element_as": null, "change_of_net_moment_muB": null}, "structure": {"cell": {"a": 5.914, "b": 5.979, "c": 8.506}, "sites": [["Fe", "4a", 0, 0, 0], ["Fe", "4c", 0.25, 0.25, 0.25], ["Fe", "4e", 0, 0.25, 0.6309], ["O", "8h", 0, 0.0041, 0.2382], ["O", "8i", 0.2358, 0.25, 0.9982]], "relaxed_in": "r²SCAN+U (U = 2.5 eV on Fe)", "starting_structure": "a measured one from the Crystallography Open Database"}, "ground_state": {"method": "r²SCAN+U", "program": "dft", "energy_above_hull_meV_per_atom": 0, "magnetic_order": "ferrimagnetic"}, "notes_on_the_results": {"notes": ["Another defect let the crystal relax to a form that is 3 meV per atom lower, so the crystal is unstable at 0 K, and these numbers are for the undistorted form.", "Its energy isn't settled. It changes how the orbitals are filled over 5.0 Å away, so the supercell has left the crystal's state. In a supercell of 84 atoms that repeats every 10.4 Å, the calculation gave 3.87 eV for the vacancy on O1, against O₂'s fitted energy. The vacancy is set against the supercell relaxed without it, which lies 0.15 eV under the undistorted crystal. A lone vacancy's energy in this crystal may be very different, so nothing here counts as a value. A learned potential (PET-OMat) finds the crystal itself ready to distort, as DFT does, so DFT started from the undistorted crystal. Other minima weren't looked for, and one may be lower.", "The remaining notes are on the crystal's structure and ground state.", "The crystal's relaxation began in space group Fd-3m with 14 atoms in the primitive cell, and didn't keep that symmetry."]}, "run_times": {"this_property": ["The learned potential PET-OMat, relaxations of a supercell with a vacancy (83 atoms, 2 defect positions): 56 s on 16 vCPUs (Intel Xeon).", "r²SCAN+U relaxation in a fixed cell, 6 runs (83 atoms, 16 k-points, spin-polarised): from 11 min (10 steps) to 29 min (21 steps) on 16 vCPUs, summing to 95 min.", "r²SCAN+U relaxation in a fixed cell (84 atoms, 16 k-points, spin-polarised, 7 steps): 16 s on one H100 GPU.", "r²SCAN+U single point, 2 runs (14 atoms, spin-polarised): 48 s (96 k-points) and 3.3 min (360 k-points) on 4 vCPUs (Intel Xeon 6975P-C).", "r²SCAN+U single point (83 atoms, 60 k-points, spin-polarised): 14 s on one H100 GPU.", "r²SCAN+U single point (84 atoms, 60 k-points, spin-polarised): 8.8 min on 16 vCPUs (AMD EPYC).", "Together these used 28 vCPU-hours and 29 s of an H100.", "Its runs, timed or not, include those on the perfect crystal, but not any shared ones behind its element's energy."]}}